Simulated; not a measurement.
{"formula": "CuPdS4", "space_group": "P-1", "property": "relaxed structure and formation energy", "method": {"name": "r²SCAN+rVV10", "program": "dft", "known_error": "On layered crystals in our tests, it missed measured formation enthalpies by 0.08 eV per atom and volumes by 1.9% on average. Its competing phases and elements may have used any of our builds. Put on one zero, their energies agreed within 0.13 meV per atom in nine of ten, but about one magnetic run in fifty ended in another state."}, "notes": ["The hull is built from a list of measured and predicted phases of these elements, in the same method. Most of those were relaxed by a learned potential and then loosely by DFT, which in a few left the potential's cell as it was.", "In our tests the cohesive energies of 22 transition metals missed by 0.4 eV per atom on average, and a compound carries its elements' errors in proportion.", "The states at the Fermi level are averaged over about 0.1 eV.", "A label such as Pd1 counts that element's sites, in the structure's order.", "Our list of phases has no other structure of this formula, so none was compared."], "structure": {"cell": {"a": 4.903, "b": 5.554, "c": 8.702, "alpha": 90.69, "beta": 103.97, "gamma": 91.63}, "sites": [["Cu", "2i", 0.1303, 0.5125, 0.7107], ["Pd", "1a", 0, 0, 0], ["Pd", "1f", 0.5, 0, 0.5], ["S", "2i", 0.0228, 0.1128, 0.7455], ["S", "2i", 0.1008, 0.3956, 0.0926], ["S", "2i", 0.3278, 0.3906, 0.5049], ["S", "2i", 0.3421, 0.8938, 0.7242]], "relaxed_in": "r²SCAN+rVV10", "before_relaxation": {"source": "a calculated one from the Alexandria database", "space_group": "C2/c", "cell": {"a": 11.801, "b": 11.341, "c": 5.473, "beta": 114.74}, "sites": [["Cu", "4e", 0, 0.1991, 0.25], ["Pd", "4c", 0.25, 0.25, 0], ["S", "8f", 0.0715, 0.1388, 0.9432], ["S", "8f", 0.1796, 0.2842, 0.5428]]}}, "values": {"formation_energy_eV_per_atom": -0.208, "energy_above_hull_meV_per_atom": 70, "cohesive_energy_eV_per_atom": 3.69, "band_gap_eV": 0.0, "states_at_fermi_level_per_eV_per_atom": 0.34, "unenhanced_sommerfeld_coefficient_mJ_per_K2_per_mol_of_atoms": 0.79, "density_g_per_cm3": 4.31, "volume_Å3_per_atom": 19.15, "magnetic_order": "none", "dimensions_of_bonding": 3, "is_polar": false, "nearest_neighbours_Å": {"S–S": 2.05, "Cu–S": 2.31, "Pd–S": 2.33}, "neighbours": {"Cu": "5 S (4 at 2.31 to 2.33 and 1 at 2.63 Å) [CuS₅ square pyramid]", "Pd1": "4 S (2 at 2.33 and 2 at 2.34 Å) [PdS₄ square]", "Pd2": "6 S (2 at 2.34, 2 at 2.35 and 2 at 2.96 Å) [PdS₄ square; 2 more S at 3.47 Å]", "S1": "1 S at 2.05 Å, 1 Cu at 2.31 Å and 2 Pd at 2.34 and 2.96 Å", "S2 and S4": "1 S at 2.05 to 2.06 Å, 1 Pd at 2.33 to 2.34 Å and 1 Cu at 2.32 to 2.33 Å", "S3": "1 S at 2.07 Å, 2 Cu at 2.33 and 2.63 Å and 1 Pd at 2.35 Å"}, "shortest_distances_of_other_pairs_Å": {"Cu–Cu": 3.58, "Cu–Pd": 3.85}, "lowest_mixture_of_other_formulas": [{"formula": "CuS2", "space_group": "Pnnm", "share_of_atoms": 0.5, "formation_energy_eV_per_atom": -0.214, "structure_is_from": "the Materials Project"}, {"formula": "PdS2", "space_group": "Pbca", "share_of_atoms": 0.5, "formation_energy_eV_per_atom": -0.343, "structure_is_from": "the Materials Project"}], "energy_above_that_mixture_meV_per_atom": 70}, "notes_on_the_results": {"notes": ["A learned potential took the first steps in at least one of the crystal's relaxations, and DFT finished the one that gave this structure. No distortion of lower symmetry was looked for, except any that an order of spins or orbitals brings, so the crystal may be unstable against one.", "The crystal's relaxation began in space group C2/c with 12 atoms in the primitive cell, and didn't keep that symmetry.", "The formation energy is relative to fcc Cu, fcc Pd (ferromagnetic in r²SCAN+rVV10, unlike the real metal; the moments lower that metal by about 10 meV per Pd atom) and orthorhombic S₈.", "No lower state came from starting with parallel or opposed spins."]}, "run_times": {"relaxation_and_ground_state": ["The learned potential PET-MAD, first guess at the structure, which DFT may not use (12 atoms): 23 s on 4 vCPUs (AMD EPYC).", "r²SCAN+rVV10 single point, 16 runs: from 16 s (12 atoms, 32 k-points, spin-polarised) to 4.7 min (24 atoms, 80 k-points, spin-polarised, light settings) on 4 vCPUs, summing to 28 min.", "r²SCAN+rVV10 single point, 24 runs: from 9 s (12 atoms, 160 k-points, spin-polarised, light settings) to 43 s (24 atoms, 72 k-points, spin-polarised, light settings) on 16 vCPUs, summing to 9.4 min.", "r²SCAN+rVV10 relaxation, 15 runs: from 14 s (12 atoms, 72 k-points, 8 steps) to 3.1 min (24 atoms, 96 k-points, spin-polarised, 11 steps) on 16 vCPUs (AMD EPYC), summing to 16 min.", "r²SCAN+rVV10 relaxation (12 atoms, 192 k-points, 3 steps): 3.1 min on 4 vCPUs (Intel Xeon).", "r²SCAN+rVV10 relaxation, unconverged (24 atoms, 100 k-points, spin-polarised, 30 steps): 10 min on 16 vCPUs (AMD EPYC).", "r²SCAN+rVV10 relaxation, unconverged (24 atoms, 100 k-points, spin-polarised, 30 steps): 49 min on 32 vCPUs (AMD EPYC).", "r²SCAN+rVV10 relaxation, 2 runs (24 atoms, spin-polarised): 5.7 min (100 k-points, 4 steps) and 7.5 min (216 k-points, 2 steps) on 32 vCPUs (AMD EPYC).", "r²SCAN+rVV10 single point with band energies (12 atoms, 216 k-points, bands at 499 k-points): 81 s on 16 vCPUs (Intel Xeon).", "Together these used 45 vCPU-hours."]}}